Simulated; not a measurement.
{"series": "added HCl, on a rearranged form of bare anatase TiO₂(001)", "what_changes": "the coverage", "about": "These values are gathered from the members' own records, and the series may have further members that aren't given here. A pair of members is compared in the methods that have both. The methods disagree on it if two put it in opposite orders, each by more than any stated margin, and it's otherwise too close to tell if one is within that margin. Signs are counted likewise. A percentage is null where the mean size is within the margin. Agreement between methods doesn't show that they're right.", "quantities": [{"quantity": "the mean energy of HCl(g) → HCl(surface, split or whole), in eV", "methods_and_checks": ["r²SCAN+rVV10, on the lowest structures that a search on learned potentials and DFT's relaxations found. A mean or a change counts from the starting surface. RPBE, rev-vdW-DF2 and HSE06 are single points on the r²SCAN+rVV10 structures and lattice, and of those only rev-vdW-DF2 has dispersion. The cell keeps the untreated lattice, so a modified layer can be strained. Energies have no zero-point, thermal or spin–orbit terms, and none is a barrier. These values haven't been checked against measurements. The starting surface is a rearranged form, which a search with nothing added found below the surface as it was first made."], "members": [{"member": "0.8 per nm², or 1/9 for each (1×1) cell of the unreconstructed face", "note": "Back bonds broken in the cell: 1. Added atoms that lie beneath a neighbour, other than H on N, O or a halogen: 0. Still whole: 0 of the 1 HCl.", "r²SCAN+rVV10": -2.72, "RPBE": -2.05, "rev-vdW-DF2": -2.42, "HSE06": -2.71}, {"member": "1.6 per nm², or 2/9 for each (1×1) cell of the unreconstructed face", "note": "Back bonds broken in the cell: 2. Added atoms that lie beneath a neighbour, other than H on N, O or a halogen: 0. Still whole: 0 of the 2 HCl. Formed, and still on the surface: 1 H₂O (1 bonded to an atom of the surface).", "r²SCAN+rVV10": -1.89, "RPBE": -1.51, "rev-vdW-DF2": -1.71, "HSE06": -1.86}, {"member": "3.1 per nm², or 4/9 for each (1×1) cell of the unreconstructed face", "note": "Back bonds broken in the cell: 4. Added atoms that lie beneath a neighbour, other than H on N, O or a halogen: 0. Atoms other than H, N, O, S and halogens that lie over 1.2 Å from the starting places that they best match: 2 Ti (up to 2.3 Å). Still whole: 0 of the 4 HCl. New bonds among the surface's own atoms: 6 Ti–O. These changes count from the rearranged start. Of the back bonds of the surface as it was first made it breaks fewer (3), so some may only undo that rearrangement. Formed, and still on the surface: 1 H₂O (1 bonded to an atom of the surface).", "r²SCAN+rVV10": -1.76, "RPBE": -0.76, "rev-vdW-DF2": -1.48, "HSE06": -1.41}, {"member": "5.5 per nm², or 7/9 for each (1×1) cell of the unreconstructed face", "note": "Back bonds broken in the cell: 4. Added atoms that lie beneath a neighbour, other than H on N, O or a halogen: 0. Atoms other than H, N, O, S and halogens that lie over 1.2 Å from the starting places that they best match: 2 Ti (up to 2.5 Å). Still whole: 1 of the 7 HCl. New bonds among the surface's own atoms: 6 Ti–O. These changes count from the rearranged start. Of the back bonds of the surface as it was first made it breaks fewer (3), so some may only undo that rearrangement. Formed, and still on the surface: 3 H₂O (3 bonded to an atom of the surface).", "r²SCAN+rVV10": -1.42, "RPBE": -0.51, "rev-vdW-DF2": -1.19, "HSE06": -1.06}, {"member": "7.0 per nm², or 1 for each (1×1) cell of the unreconstructed face", "note": "Back bonds broken in the cell: 4. Added atoms that lie beneath a neighbour, other than H on N, O or a halogen: 0. Atoms other than H, N, O, S and halogens that lie over 1.2 Å from the starting places that they best match: 2 Ti (up to 2.5 Å). Still whole: 3 of the 9 HCl. New bonds among the surface's own atoms: 6 Ti–O. These changes count from the rearranged start. Of the back bonds of the surface as it was first made it breaks fewer (3), so some may only undo that rearrangement. Formed, and still on the surface: 3 H₂O (3 bonded to an atom of the surface).", "r²SCAN+rVV10": -1.2, "RPBE": -0.41, "rev-vdW-DF2": -1.01, "HSE06": -0.87}, {"member": "10.9 per nm², or 14/9 for each (1×1) cell of the unreconstructed face", "note": "Back bonds broken in the cell: 6. Added atoms that lie beneath a neighbour, other than H on N, O or a halogen: 1. Atoms other than H, N, O, S and halogens that lie over 1.2 Å from the starting places that they best match: 2 Ti (up to 6.3 Å; 2 lifted by over 1.5 Å, and at most 4.6). Still whole: 2 of the 14 HCl. New bonds among the surface's own atoms: 2 Ti–O. Formed, and still on the surface: 4 H₂O (4 bonded to an atom of the surface).", "r²SCAN+rVV10": -0.95, "RPBE": -0.33, "rev-vdW-DF2": -0.8, "HSE06": -0.68}], "agreement": {"margin": 0.03, "all methods": {"on_each_member's_sign": {"agree": 6, "disagree": 0}, "on_each_pair's_order": {"agree": 15, "disagree": 0}}, "RPBE against r²SCAN+rVV10": {"on_each_member's_sign": {"agree": 6, "disagree": 0}, "on_each_pair's_order": {"agree": 15, "disagree": 0}, "mean_difference": 0.728, "mean_absolute_difference_as_percent_of_the_mean_size": 44.0, "mean_absolute_difference_in_changes_between_members_as_percent_of_their_mean_size": 36.3}, "rev-vdW-DF2 against r²SCAN+rVV10": {"on_each_member's_sign": {"agree": 6, "disagree": 0}, "on_each_pair's_order": {"agree": 15, "disagree": 0}, "mean_difference": 0.222, "mean_absolute_difference_as_percent_of_the_mean_size": 13.4, "mean_absolute_difference_in_changes_between_members_as_percent_of_their_mean_size": 9.7}, "HSE06 against r²SCAN+rVV10": {"on_each_member's_sign": {"agree": 6, "disagree": 0}, "on_each_pair's_order": {"agree": 15, "disagree": 0}, "mean_difference": 0.225, "mean_absolute_difference_as_percent_of_the_mean_size": 13.6, "mean_absolute_difference_in_changes_between_members_as_percent_of_their_mean_size": 24.6}}}, {"quantity": "the rise of the vacuum level over the slab's inside, in eV", "methods_and_checks": ["r²SCAN+rVV10, on the lowest structures that a search on learned potentials and DFT's relaxations found. A mean or a change counts from the starting surface. RPBE, rev-vdW-DF2 and HSE06 are single points on the r²SCAN+rVV10 structures and lattice, and of those only rev-vdW-DF2 has dispersion. The cell keeps the untreated lattice, so a modified layer can be strained. Energies have no zero-point, thermal or spin–orbit terms, and none is a barrier. These values haven't been checked against measurements. The starting surface is a rearranged form, which a search with nothing added found below the surface as it was first made. A rebuilt layer's shift of levels depends on the structure that its search ended in, which all the methods share. In 76 such layers a second search moved it by a mean 22% (0.24 eV) in r²SCAN+rVV10, and by up to 2 eV, with a change of sign. It moved 78 plain overlayers' shifts by a mean 4%, and seven of those by 0.05 to 0.5 eV."], "members": [{"member": "0.8 per nm², or 1/9 for each (1×1) cell of the unreconstructed face", "r²SCAN+rVV10": 0.5, "RPBE": 0.49, "rev-vdW-DF2": 0.45, "HSE06": 0.53}, {"member": "1.6 per nm², or 2/9 for each (1×1) cell of the unreconstructed face", "r²SCAN+rVV10": 0.31, "RPBE": 0.34, "rev-vdW-DF2": 0.26, "HSE06": 0.32}, {"member": "3.1 per nm², or 4/9 for each (1×1) cell of the unreconstructed face", "r²SCAN+rVV10": 0.77, "RPBE": 0.77, "rev-vdW-DF2": 0.68, "HSE06": 0.81}, {"member": "5.5 per nm², or 7/9 for each (1×1) cell of the unreconstructed face", "r²SCAN+rVV10": 0.55, "RPBE": 0.58, "rev-vdW-DF2": 0.48, "HSE06": 0.55}, {"member": "7.0 per nm², or 1 for each (1×1) cell of the unreconstructed face", "r²SCAN+rVV10": 0.58, "RPBE": 0.62, "rev-vdW-DF2": 0.51, "HSE06": 0.59}, {"member": "10.9 per nm², or 14/9 for each (1×1) cell of the unreconstructed face", "r²SCAN+rVV10": 1.61, "RPBE": 1.61, "rev-vdW-DF2": 1.48, "HSE06": 1.67}], "agreement": {"margin": 0.03, "all methods": {"on_each_member's_sign": {"agree": 6, "disagree": 0}, "on_each_pair's_order": {"agree": 13, "disagree": 0, "too_close_to_tell": 2}}, "RPBE against r²SCAN+rVV10": {"on_each_member's_sign": {"agree": 6, "disagree": 0}, "on_each_pair's_order": {"agree": 14, "disagree": 0, "too_close_to_tell": 1}, "mean_difference": 0.015, "mean_absolute_difference_as_percent_of_the_mean_size": 2.5, "mean_absolute_difference_in_changes_between_members_as_percent_of_their_mean_size": 5.0}, "rev-vdW-DF2 against r²SCAN+rVV10": {"on_each_member's_sign": {"agree": 6, "disagree": 0}, "on_each_pair's_order": {"agree": 13, "disagree": 0, "too_close_to_tell": 2}, "mean_difference": -0.0767, "mean_absolute_difference_as_percent_of_the_mean_size": 10.6, "mean_absolute_difference_in_changes_between_members_as_percent_of_their_mean_size": 7.1}, "HSE06 against r²SCAN+rVV10": {"on_each_member's_sign": {"agree": 6, "disagree": 0}, "on_each_pair's_order": {"agree": 13, "disagree": 0, "too_close_to_tell": 2}, "mean_difference": 0.025, "mean_absolute_difference_as_percent_of_the_mean_size": 3.5, "mean_absolute_difference_in_changes_between_members_as_percent_of_their_mean_size": 5.6}}}, {"quantity": "the energy to take off H₂O(g), in eV", "methods_and_checks": ["r²SCAN+rVV10. Each value is one local removal from the lowest structure that a search found, with ligands from within 5 Å. What stays behind was only relaxed, so a value is an upper bound, and can jump by several eV between members with the atom that was within reach and how well its hole heals. All the methods share those structures, so their agreement doesn't make such a jump a trend in etching. None has been checked against a measurement. RPBE, rev-vdW-DF2 and HSE06 are single points on the r²SCAN+rVV10 structures and lattice, and of those only rev-vdW-DF2 has dispersion. The cell keeps the untreated lattice, so a modified layer can be strained. Energies have no zero-point, thermal or spin–orbit terms, and none is a barrier."], "members": [{"member": "1.6 per nm², or 2/9 for each (1×1) cell of the unreconstructed face", "note": "Bonds cut: 1 Ti–O. It had 2 of its 2 ligands already. With the rest in its lowest known form it would be 0.93 eV in r²SCAN+rVV10.", "r²SCAN+rVV10": 1.17, "RPBE": 0.73, "rev-vdW-DF2": 1.03, "HSE06": 1.09}, {"member": "3.1 per nm², or 4/9 for each (1×1) cell of the unreconstructed face", "note": "Bonds cut: 1 Ti–O. It had 2 of its 2 ligands already.", "r²SCAN+rVV10": 1.27, "RPBE": 0.51, "rev-vdW-DF2": 1.08, "HSE06": 1.0}, {"member": "5.5 per nm², or 7/9 for each (1×1) cell of the unreconstructed face", "note": "Bonds cut: 1 Ti–O. It had 2 of its 2 ligands already.", "r²SCAN+rVV10": 1.06, "RPBE": 0.57, "rev-vdW-DF2": 0.94, "HSE06": 0.9}, {"member": "7.0 per nm², or 1 for each (1×1) cell of the unreconstructed face", "note": "Bonds cut: 1 Ti–O. It had 2 of its 2 ligands already.", "r²SCAN+rVV10": 1.12, "RPBE": 0.68, "rev-vdW-DF2": 1.01, "HSE06": 0.96}, {"member": "10.9 per nm², or 14/9 for each (1×1) cell of the unreconstructed face", "note": "Bonds cut: 1 Ti–O. It had 2 of its 2 ligands already.", "r²SCAN+rVV10": 0.9, "RPBE": 0.16, "rev-vdW-DF2": 0.73, "HSE06": 0.56}], "agreement": {"margin": 0.03, "all methods": {"on_each_member's_sign": {"agree": 5, "disagree": 0}, "on_each_pair's_order": {"agree": 6, "disagree": 3, "too_close_to_tell": 1}}, "RPBE against r²SCAN+rVV10": {"on_each_member's_sign": {"agree": 5, "disagree": 0}, "on_each_pair's_order": {"agree": 7, "disagree": 3}, "mean_difference": -0.574, "mean_absolute_difference_as_percent_of_the_mean_size": 52.0, "mean_absolute_difference_in_changes_between_members_as_percent_of_their_mean_size": 110.6}, "rev-vdW-DF2 against r²SCAN+rVV10": {"on_each_member's_sign": {"agree": 5, "disagree": 0}, "on_each_pair's_order": {"agree": 9, "disagree": 0, "too_close_to_tell": 1}, "mean_difference": -0.146, "mean_absolute_difference_as_percent_of_the_mean_size": 13.2, "mean_absolute_difference_in_changes_between_members_as_percent_of_their_mean_size": 24.7}, "HSE06 against r²SCAN+rVV10": {"on_each_member's_sign": {"agree": 5, "disagree": 0}, "on_each_pair's_order": {"agree": 9, "disagree": 1}, "mean_difference": -0.202, "mean_absolute_difference_as_percent_of_the_mean_size": 18.3, "mean_absolute_difference_in_changes_between_members_as_percent_of_their_mean_size": 74.1}}}, {"quantity": "the energy to take off TiCl₄(g), in eV", "methods_and_checks": ["r²SCAN+rVV10. Each value is one local removal from the lowest structure that a search found, with ligands from within 5 Å. What stays behind was only relaxed, so a value is an upper bound, and can jump by several eV between members with the atom that was within reach and how well its hole heals. All the methods share those structures, so their agreement doesn't make such a jump a trend in etching. None has been checked against a measurement. RPBE, rev-vdW-DF2 and HSE06 are single points on the r²SCAN+rVV10 structures and lattice, and of those only rev-vdW-DF2 has dispersion. The cell keeps the untreated lattice, so a modified layer can be strained. Energies have no zero-point, thermal or spin–orbit terms, and none is a barrier."], "members": [{"member": "5.5 per nm², or 7/9 for each (1×1) cell of the unreconstructed face", "note": "Bonds cut: 5 Ti–O, 1 Cl–H and 3 Ti–Cl. It had 1 of its 4 ligands, and took 3 from other atoms.", "r²SCAN+rVV10": 3.59, "RPBE": 0.67, "rev-vdW-DF2": 2.92, "HSE06": 2.26}, {"member": "7.0 per nm², or 1 for each (1×1) cell of the unreconstructed face", "note": "Bonds cut: 1 Cl–H, 3 Ti–Cl and 4 Ti–O. It had 1 of its 4 ligands, and took 3 from other atoms.", "r²SCAN+rVV10": 3.27, "RPBE": 0.61, "rev-vdW-DF2": 2.76, "HSE06": 2.0}, {"member": "10.9 per nm², or 14/9 for each (1×1) cell of the unreconstructed face", "note": "Bonds cut: 1 Ti–O and 1 Ti–Cl. It had 4 of its 4 ligands already.", "r²SCAN+rVV10": 0.88, "RPBE": -0.44, "rev-vdW-DF2": 0.65, "HSE06": 0.16}], "agreement": {"margin": 0.03, "all methods": {"on_each_member's_sign": {"agree": 2, "disagree": 1}, "on_each_pair's_order": {"agree": 3, "disagree": 0}}, "RPBE against r²SCAN+rVV10": {"on_each_member's_sign": {"agree": 2, "disagree": 1}, "on_each_pair's_order": {"agree": 3, "disagree": 0}, "mean_difference": -2.3, "mean_absolute_difference_as_percent_of_the_mean_size": 89.1, "mean_absolute_difference_in_changes_between_members_as_percent_of_their_mean_size": 59.0}, "rev-vdW-DF2 against r²SCAN+rVV10": {"on_each_member's_sign": {"agree": 3, "disagree": 0}, "on_each_pair's_order": {"agree": 3, "disagree": 0}, "mean_difference": -0.47, "mean_absolute_difference_as_percent_of_the_mean_size": 18.2, "mean_absolute_difference_in_changes_between_members_as_percent_of_their_mean_size": 16.2}, "HSE06 against r²SCAN+rVV10": {"on_each_member's_sign": {"agree": 3, "disagree": 0}, "on_each_pair's_order": {"agree": 3, "disagree": 0}, "mean_difference": -1.11, "mean_absolute_difference_as_percent_of_the_mean_size": 42.9, "mean_absolute_difference_in_changes_between_members_as_percent_of_their_mean_size": 22.5}}}]}